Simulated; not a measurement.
{"formula": "Na3Mn3GeO8", "space_group": "C2/m", "property": "relaxed structure and formation energy", "method": {"name": "r²SCAN+U (U = 1.7 eV on Mn)", "program": "dft", "known_error": "On oxides and halides with a U in our tests, it missed measured formation enthalpies by 0.03 eV per atom and volumes by 1% on average. Its competing phases and elements may have used any of our builds. Put on one zero, their energies agreed within 0.13 meV per atom in nine of ten, but about one magnetic run in fifty ended in another state."}, "notes": ["A learned potential took the relaxation's first steps, and DFT finished it. No distortion of lower symmetry was looked for, except any that an order of spins or orbitals brings, so the crystal may be unstable against one.", "The hull is built from a list of measured and predicted phases of these elements, in the same method. Most of those were relaxed by a learned potential and then loosely by DFT, which in a few left the potential's cell as it was.", "The energies of the metals with a U, and of O₂, F₂ and Cl₂, each have a shift that is fitted to measured formation enthalpies.", "A label such as Na1 counts that element's sites, in the structure's order.", "The formation energy is relative to bcc Na, Mn's fitted energy, diamond Ge and O₂'s fitted energy.", "Our list of phases has no other structure of this formula, so none was compared.", "In our tests on oxides, the gap in r²SCAN with a U missed measured ones by 0.5 eV on average, and was about as often too wide as too narrow.", "r²SCAN+U can choose the wrong magnetic order, or give one to a crystal that really has none."], "caution": "Some of these results are doubtful; see the notes after them.", "structure": {"cell": {"a": 10.961, "b": 5.703, "c": 6.369, "beta": 121.98}, "sites": [["Na", "2a", 0, 0, 0], ["Na", "4e", 0.25, 0.25, 0], ["Mn", "2d", 0, 0.5, 0.5], ["Mn", "4f", 0.25, 0.25, 0.5], ["Ge", "2c", 0, 0, 0.5], ["O", "4i", 0.2148, 0, 0.6739], ["O", "4i", 0.2525, 0, 0.3007], ["O", "8j", -0.0002, 0.2429, 0.3001]], "relaxed_in": "r²SCAN+U (U = 1.7 eV on Mn)", "before_relaxation": {"source": "a calculated one from the Alexandria database", "space_group": "C2/m", "cell": {"a": 11.108, "b": 5.811, "c": 6.482, "beta": 122.01}, "sites": [["Na", "2a", 0, 0, 0], ["Na", "4e", 0.25, 0.25, 0], ["Mn", "2d", 0, 0.5, 0.5], ["Mn", "4f", 0.25, 0.25, 0.5], ["Ge", "2c", 0, 0, 0.5], ["O", "4i", 0.2161, 0, 0.6752], ["O", "4i", 0.2537, 0, 0.3017], ["O", "8j", 0.0003, 0.2421, 0.3009]]}}, "values": {"formation_energy_eV_per_atom": -2.025, "energy_above_hull_meV_per_atom": 10, "band_gap_eV": 1.67, "gap_is_direct": false, "least_direct_gap_eV": 1.75, "density_g_per_cm3": 4.27, "volume_Å3_per_atom": 11.26, "magnetic_order": "ferrimagnetic", "kind_of_order_is_decided_in_this_method": false, "net_moment_μB_per_formula_unit": 4.0, "dimensions_of_bonding": 3, "is_polar": false, "nearest_neighbours_Å": {"Ge–O": 1.88, "Mn–O": 1.92, "Na–O": 2.36}, "neighbours": {"Na1 and Na2": "6 O at 2.36 to 2.39 Å [NaO₆ octahedron, angles 72 to 108°]", "Mn1 and Mn2": "6 O (4 at 1.92 to 1.96 and 2 at 2.31 to 2.33 Å) [MnO₆ octahedron, uneven bonds, angles 77 to 103°]", "Ge": "6 O (4 at 1.88 and 2 at 2.00 Å) [GeO₆ octahedron, angles 85 to 95°]", "O1": "2 Mn at 1.96 Å, 1 Ge at 2.00 Å and 2 Na at 2.38 Å", "O2": "3 Mn (2 at 1.92 and 1 at 2.31 Å, the nearest two 96° apart) and 3 Na (2 at 2.38 and 1 at 2.39 Å)", "O3": "1 Ge at 1.88 Å, 2 Mn at 1.94 and 2.33 Å and 2 Na at 2.36 and 2.37 Å"}, "shortest_distances_of_other_pairs_Å": {"Na–Na": 2.85, "Mn–Mn": 2.85, "Mn–Ge": 2.85, "Na–Mn": 3.18, "Na–Ge": 3.18}, "lowest_mixture_of_other_formulas": [{"formula": "NaMnO2", "space_group": "Pmmn", "share_of_atoms": 0.5, "formation_energy_eV_per_atom": -2.05, "structure_is_from": "the Materials Project"}, {"formula": "Na3Mn5Ge6O20", "space_group": "P-1", "share_of_atoms": 0.283, "formation_energy_eV_per_atom": -2.022, "structure_is_from": "the Materials Project"}, {"formula": "NaMn2O4", "space_group": "Pnma", "share_of_atoms": 0.117, "formation_energy_eV_per_atom": -2.006, "structure_is_from": "the Materials Project"}, {"formula": "Na2GeO3", "space_group": "Cmc2_1", "share_of_atoms": 0.1, "formation_energy_eV_per_atom": -2.022, "structure_is_from": "the Materials Project"}], "energy_above_that_mixture_meV_per_atom": 10}, "notes_on_the_results": {"notes": ["Through its 6 O, each Na shares edges with 4 Na, 4 Mn and 2 Ge, and corners with 6 Mn. Through its 6 O, each Mn shares edges with 4 Na, 4 Mn and 2 Ge, and corners with 6 Na. Through its 6 O, Ge shares edges with 6 Na and 6 Mn.", "The magnetic order is undecided, since the lowest states are too close to rank with confidence.", "The gap depends on the order: in r²SCAN+U and on the same k-points, another state, with opposed spins and no net moment, has a gap that is 0.09 eV wider.", "Occupations of the d shells' natural orbitals, out of 1 for each spin, with U = 1.7 eV on Mn: Mn1, majority 1.00 × 2, 0.99, 0.98, 0.47 and minority 0.26, 0.14, 0.08, 0.07, 0.06; Mn2, majority 1.00 × 3, 0.98, 0.46 and minority 0.26, 0.14, 0.09, 0.08, 0.05.", "The electrons with a U may settle in several states, and this is the lowest that a search found in this cell.", "The band gap is indirect, from the zone-boundary point k = (0.5, 0.5, 0) to a point near k = (0.9, 0.49, −0.46). Both edges of the gap belong to the majority spin. The least direct gap within one spin lies at a point near k = (0.9, 0.51, −0.47). Here k is in the reciprocal axes of the conventional cell."]}, "run_times": {"relaxation_and_ground_state": ["The learned potential PET-OMat, first guess at the structure, which DFT may not use (15 atoms): 12 s on 4 vCPUs (AMD EPYC).", "r²SCAN+U single point, 14 runs (spin-polarised): from 15 s (15 atoms, 36 k-points, light settings) to 43 s (30 atoms, 24 k-points, light settings) on 4 vCPUs (Intel Xeon), summing to 6.9 min.", "r²SCAN+U single point, 4 runs (spin-polarised): from 13 s (30 atoms, 24 k-points, light settings) to 42 s (30 atoms, 120 k-points) on 16 vCPUs (Intel Xeon), summing to 98 s.", "r²SCAN+U search for the lowest filling of the orbitals, 2 runs (15 atoms, spin-polarised, light settings): 29 s (3×3×3 k-mesh) and 99 s (16 k-points) on 4 vCPUs (Intel Xeon).", "r²SCAN+U relaxation, 3 runs (spin-polarised): from 13 s (15 atoms, 48 k-points, 6 steps) to 69 s (30 atoms, 120 k-points, 5 steps) on 16 vCPUs (Intel Xeon), summing to 2.0 min.", "r²SCAN+U single point with band energies, 3 runs (15 atoms, 240 k-points, spin-polarised): from 27 s (bands at 30 k-points) to 58 s (bands at 249 k-points) on 16 vCPUs (Intel Xeon), summing to 1.9 min.", "Together these used 2.1 vCPU-hours."]}}